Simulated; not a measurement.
{"formula": "SrCrO4", "space_group": "P2_1/c", "property": "relaxed structure and ground state", "method": {"name": "r²SCAN", "program": "ABINIT 10.8.3", "in_general": "The crystal is relaxed with density functional theory in ABINIT, a plane-wave PAW code, using r²SCAN, a meta-GGA functional, with spin. DFT starts from a learned potential's guess (PET-MAD or PET-OMat) where that lies near the starting structure, and from the starting structure too where the guess goes far. A few collinear magnetic orders are tried wherever a moment survives, and the relaxation keeps the starting symmetry unless such an order lowers it. All this is at 0 K, for perfectly ordered crystals, without zero-point energy, spin–orbit coupling, a Hubbard U or long-range dispersion forces. ABINIT's PAW files are the JTH set, which was made with PBE.", "caveats": ["With this program's PAW files, the formation energies of some oxides, nitrides and fluorides lay 0.04 to 0.07 eV per atom from another program's in tests."]}, "structure": {"cell": {"a": 6.728, "b": 7.387, "c": 8.593, "beta": 126.56}, "sites": [["Sr", "4e", 0.171, 0.1579, 0.2731], ["Cr", "4e", 0.3118, 0.6652, 0.1972], ["O", "4e", 0.1197, 0.6617, 0.6198], ["O", "4e", 0.2005, 0.5046, 0.2572], ["O", "4e", 0.3298, 0.6017, 0.0239], ["O", "4e", 0.4069, 0.2203, 0.1215]], "relaxed_in": "r²SCAN", "starting_structure": "a measured one from the Crystallography Open Database", "before_relaxation": {"space_group": "P2_1/c", "cell": {"a": 6.741, "b": 7.375, "c": 8.591, "beta": 126.77}, "sites": [["Sr", "4e", 0.1699, 0.159, 0.2719], ["Cr", "4e", 0.3108, 0.6649, 0.1977], ["O", "4e", 0.1177, 0.6627, 0.6201], ["O", "4e", 0.2022, 0.5055, 0.2584], ["O", "4e", 0.3275, 0.6012, 0.0256], ["O", "4e", 0.4105, 0.2179, 0.1224]]}}, "values": {"volume_Å3_per_atom": 14.29, "density_g_per_cm3": 3.94, "formation_energy_eV_per_atom": -2.54, "band_gap_eV": 3.08, "least_direct_gap_eV": 3.11, "magnetic_order": "none"}, "measured": ["Measured at an unlisted temperature: a = 6.741 Å, b = 7.375 Å, c = 8.591 Å and β = 126.77° (Effenberger and Pertlik, Zeitschrift für Kristallographie, 1986; COD 9014695). The relaxed volume is 0.3% larger. In the measured cell, the relaxed fractional coordinates put every atom within 0.03 Å of its measured place."], "notes_on_the_results": {"notes": ["Relaxed SrCrO₄: space group P2_1/c, 24 atoms in the primitive cell, 14.29 Å³ per atom, 3.94 g/cm³", "Neighbours: Sr has 9 O at 2.57 to 2.93 Å [1 more O at 3.28 Å]. Cr has 4 O (2 at 1.63, 1 at 1.64 and 1 at 1.65 Å) [CrO₄ tetrahedron, angles 106 to 112°]. O1 has 1 Cr at 1.65 Å and 3 Sr (1 at 2.62, 1 at 2.71 and 1 at 2.93 Å). O2 has 1 Cr at 1.64 Å and 2 Sr at 2.58 and 2.61 Å. O3 has 1 Cr at 1.63 Å and 2 Sr at 2.59 and 2.74 Å. O4 has 1 Cr at 1.63 Å and 2 Sr at 2.57 and 2.63 Å. The shortest Sr–Cr distance is 3.33 Å.", "Formation energy: −2.540 eV per atom, from fcc Sr (space group Fm-3m, ferromagnetic in r²SCAN, unlike the real metal; the moments lower it by about 8 meV per atom), antiferromagnetic bcc Cr (space group Im-3m) and O₂ molecules.", "Magnetism: no moments survive from a start with parallel spins.", "Band gap (r²SCAN): 3.08 eV, indirect, from the zone-boundary point k = (0.5, 0, 0) to a point near k = (0.1, 0.17, 0.13). The least direct gap is 3.11 eV, at a point near k = (0.5, 0.09, 0). Here k is in the reciprocal axes of the conventional cell."]}, "run_times": {"this_calculation": ["The learned potential PET-OMat, first guess at the structure, which DFT may not use (24 atoms): 11 s on 4 vCPUs (AMD EPYC).", "ABINIT, r²SCAN single point, 2 runs (24 atoms): 12 min (16 k-points, spin-polarised, light settings) and 16 min (60 k-points) on 16 vCPUs.", "The learned potential PET-OMat, finite-difference Hessian to precondition DFT's relaxation (24 atoms): 12 s on 4 vCPUs (AMD EPYC).", "ABINIT, r²SCAN relaxation (24 atoms, 16 k-points, 5 steps): 25 min on 16 vCPUs (Intel Xeon).", "ABINIT, r²SCAN single point with band energies (24 atoms, 36 k-points, bands at 143 k-points): 28 min on 16 vCPUs (Intel Xeon).", "Together these used 22 vCPU-hours."]}}